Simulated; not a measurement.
{"formula": "Mg5Ni4Cu", "space_group": "P4/mmm", "property": "electric field gradients and quadrupole couplings", "method": {"name": "r²SCAN", "program": "dft", "known_error": "In our tests on 74 crystals, none a known magnet or with a U, 83 quadrupole couplings lay typically 10% from the measured ones, but small ones can be far off, and in four salts with nearly degenerate d orbitals Fe's Mössbauer splittings were mostly 1.6 to 3 times too large."}, "notes": ["The gradients are those of the magnetic state, whose order, uneven filling of the orbitals or slight distortion can give a site a gradient or an asymmetry that the structure's symmetry forbids."], "caution": "Some of these results are doubtful; see the notes after them.", "values": {"sites": null}, "structure": {"cell": {"a": 2.999, "c": 15.557}, "sites": [["Mg", "1a", 0, 0, 0], ["Mg", "2g", 0, 0, 0.196], ["Mg", "2g", 0, 0, 0.3932], ["Ni", "2h", 0.5, 0.5, 0.0974], ["Ni", "2h", 0.5, 0.5, 0.2934], ["Cu", "1d", 0.5, 0.5, 0.5]], "relaxed_in": "r²SCAN", "starting_structure": "a calculated one from the Alexandria database"}, "ground_state": {"method": "r²SCAN", "program": "dft", "energy_above_hull_meV_per_atom": 60, "magnetic_order": "antiferromagnetic", "kind_of_order_is_decided_in_this_method": false}, "notes_on_the_results": {"notes": ["The gradients are for atoms at rest. Vzz is the tensor's principal value of largest size, in 10²¹ V/m², and η its asymmetry. C_Q is the size of eQVzz/h, for ⁶³Cu, which has spin 3/2 and Q = −220 mb (Stone, IAEA, INDC(NDS)-0833, 2021). A site's number counts its element's sites in the structure's order. None is given as a value, since a gradient at Cu didn't settle.", "The gradient at Cu didn't settle, since its Vzz of about −0.05 changes by 0.04 on a coarser mesh of k-points.", "Vzz at other sites: Mg1 −0.02, Mg2 −0.07, Mg3 −0.14, Ni1 −0.29, Ni2 −0.28. Vzz at Ni is unsure, since it changes much with the k-points.", "At another element's site that isn't called unsure, a coarser mesh of k-points may change the gradient by up to a quarter, or by 0.04 × 10²¹ V/m² where it is small.", "The remaining notes are on the crystal's structure and ground state.", "The magnetic order is undecided, since the lowest states are too close to rank with confidence. DFT often gives a metal weak moments that the real one lacks, so this one's may not be real."]}, "run_times": {"this_property": ["r²SCAN single point with electric field gradients, 2 runs (20 atoms, spin-polarised): 1.8 min (324 k-points) and 2.3 min (648 k-points) on 16 vCPUs (AMD EPYC)."]}}